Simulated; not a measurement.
{"formula": "V6Mn5Ir", "space_group": "Immm", "property": "orbital make-up of the electronic states", "method": {"name": "r²SCAN, with Löwdin's projections of the states", "program": "our DFT code", "known_error": "In our tests on 61 crystals, our DFT code and VASP agreed within 0.05 eV on a centre and 1 point on a share nine times in ten, but another choice of orbitals often changes a share by 10 to 60% of itself, and typically moves a centre by 0.1 eV, or by 0.3 for an early metal's d and 0.7 for a metal's p."}, "notes": ["Our DFT code projects the states on free atoms' orbitals, made orthogonal by Löwdin's method, and our own script averages over energy, so counts and shares are approximate.", "A shell's centre is the mean energy of the middle 80% of its filled states, over all its element's atoms, and its marks are the means around their 10% and 90% points. Its count includes its share of the bonds, so a formally empty shell has one too.", "Energies are from the Fermi level, and states are counted down to −12 eV, or −17 for V 3d. A shell may have gaps between its marks, so its centre is a mean and needn't be a level. Weight in a distant band can pull a mark far out, and the centre too.", "Densities of states are of both spins, and are converged to about 5%, except beside narrow peaks and in dips. Those at the Fermi level are averaged over about 0.1 eV, so beside a steep edge they take in its tail.", "The rest of the states lies in shells that aren't named, such as most elements' outer s, or in no orbital, as between the atoms. Most metals' empty p shells aren't projected on, so their neighbours' counts and shares take in part of that weight.", "These states are calculated without spin–orbit coupling, which would split Ir 5d.", "The remaining notes are on the crystal's structure and ground state.", "r²SCAN can give a metal moments that are too large, or that the real one lacks, and can choose the wrong order.", "r²SCAN's large moments on V made several metals' volumes over 5% too large in our tests."], "values": {"filled_shells": {"V 3d": {"electrons_per_atom": 3.9, "centre_eV": -2.1, "lower_mark_eV": -4.2, "upper_mark_eV": -0.6}, "Mn 3d": {"electrons_per_atom": 5.8, "centre_eV": -2.63, "lower_mark_eV": -4.0, "upper_mark_eV": -1.2}, "Ir 5d": {"electrons_per_atom": 7.9, "centre_eV": -4.22, "lower_mark_eV": -5.1, "upper_mark_eV": -2.3}}, "states_at_the_fermi_level_per_eV_per_atom": 0.53, "mean_states_per_eV_per_atom_in_ranges_from_the_fermi_level": {"−1.5 to 0 eV": 0.89, "−0.3 to 0 eV": 0.61, "0 to 0.3 eV": 0.62, "0 to 1.5 eV": 0.9}, "shares_at_the_fermi_level_percent": {"V 3d": 47, "Mn 3d": 24, "Ir 5d": 9, "the rest": 20}, "states_at_the_fermi_level_per_eV_per_atom_of_its_element": {"V 3d": 0.49, "Mn 3d": 0.3, "Ir 5d": 0.55}}, "structure": {"cell": {"a": 4.251, "b": 6.004, "c": 12.742}, "sites": [["V", "4g", 0, 0.2476, 0], ["V", "8l", 0, 0.2509, 0.333], ["Mn", "2b", 0, 0.5, 0.5], ["Mn", "4i", 0, 0, 0.167], ["Mn", "4j", 0.5, 0, 0.3333], ["Ir", "2c", 0.5, 0.5, 0]], "relaxed_in": "r²SCAN", "starting_structure": "a calculated one from the Alexandria database"}, "ground_state": {"method": "r²SCAN", "program": "our DFT code", "energy_above_hull_meV_per_atom": 33, "magnetic_order": "ferrimagnetic"}, "notes_on_the_results": {"notes": ["Within 1.5 eV of the Fermi level the density of states, per eV and atom and averaged over about 0.1 eV, is highest (1.45) at the upper end of that range. Within 1.5 eV of the Fermi level it is lowest (0.46) at −0.50 eV."]}, "run_times": {"this_property": ["Our DFT code, r²SCAN single point with density of states (12 atoms, 9×9×9 k-mesh, 16×16×16 k-mesh for the density of states, spin-polarised): 2.6 min on 16 vCPUs (AMD EPYC)."]}}